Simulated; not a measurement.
{"formula": "CaTe", "space_group": "Pm-3m", "property": "point defect", "of": {"defect": "Te vacancy"}, "method": {"name": "r²SCAN+rVV10 supercell at one k-point, searched from several starting structures in PBEsol, corrected for its size, and set against HSE06's band edges", "program": "VASP 6.6.1, with our DFT code for the band edges and the permittivity, and pydefect 0.10.1 for the correction", "known_error": "Seven anion vacancies' levels were 0.6 eV from measured ones on average; formation energies were 0.5 eV off for Schottky and Frenkel pairs, nearly all in halides, and a like calculation of neutral oxygen vacancies was 0.8 eV off."}, "notes": ["The remaining notes are on the crystal's structure and ground state.", "A real form can lie above another if it is made at high pressure or temperature. DFT can also misrank two forms, as r²SCAN puts rutile above anatase, and hcp Co above bcc.", "The ground state's two gaps alone don't show whether spin–orbit coupling has inverted the bands."], "caution": "Some of these results are doubtful; see the notes after them.", "structure": {"cell": {"a": 3.897}, "sites": [["Ca", "1a", 0, 0, 0], ["Te", "1b", 0.5, 0.5, 0.5]], "relaxed_in": "r²SCAN+rVV10", "starting_structure": "a calculated one from the Materials Project"}, "values": {"stable_charges": null, "transition_levels": null, "formation_energy_with_fermi_level_at_valence_band_top_eV": null, "formation_energy_with_fermi_level_in_mid_gap_eV": null}, "ground_state": {"method": "r²SCAN+rVV10", "program": "our DFT code", "energy_above_hull_meV_per_atom": 348, "magnetic_order": "none"}, "notes_on_the_results": {"notes": ["Charges from +2 to 0 were calculated, in a supercell of 54 atoms whose images lie 11.7 Å apart. There, at one mean-value k-point, away from Γ, VASP relaxed three defect structures with PBEsol, and then, with r²SCAN+rVV10, the best at each charge that the defect held. A relaxation stops, often at its first step in the second functional, once it is predicted to gain under 4 meV more in the first or 8 meV in the second, and that gain is counted. One that runs out of steps may have up to 50 meV left. The size correction (after Kumagai and Oba) uses a static permittivity of 38, from our DFT code's perturbation theory with r²SCAN. That functional gives this crystal a direct gap of only 0.22 eV, so the permittivity is a rough one, from a coarse k-mesh that avoids the points of high symmetry.", "The band edges are HSE06's, by our DFT code, 0.4 eV apart. Aligned by the mean electrostatic potential, HSE06's valence-band top lies 0.17 eV below r²SCAN+rVV10's, and its conduction-band bottom 0.02 eV above r²SCAN+rVV10's, whose gap is 0.18 eV with the supercell's settings. These values leave out spin–orbit coupling, which hardly changes the ground state's gap. Unless it is said below, a deep level stays put while those edges move, so its depth changes by that edge's shift.", "The defect's levels aren't settled, since at a charge of +2 a run didn't finish or didn't settle, and at a charge of 0 the whole cell rearranged. Started from the same rearrangement, the perfect supercell falls by 6.29 eV in PBEsol, so at the search's rough settings the crystal itself isn't stable.", "These further numbers aren't settled. A state at a charge of 0 isn't counted, since the whole cell rearranged. r²SCAN+rVV10 has only that state, and so no level. The formation energy in mid-gap is then −6.16 eV, under the conditions of growth that favour the defect most.", "The remaining notes are on the crystal's structure and ground state.", "The crystal lies 348 meV per atom above another structure of this formula, a measured one (COD 9008608) in space group Fm-3m.", "In r²SCAN+rVV10, a gap as narrow as this crystal's is often half the real one, or less."]}, "run_times": {"this_property": ["Our DFT code, r²SCAN single point, 2 runs (2 atoms): 2 s (128 k-points) and 4 s (686 k-points) on 4 vCPUs (Intel Xeon 6975P-C).", "Our DFT code, r²SCAN single point with band energies, 4 runs (2 atoms, 500 k-points): from 2 s (bands at 87 k-points) to 4 s (bands at 4 k-points) on 4 vCPUs, summing to 12 s.", "Our DFT code, HSE06 single point (2 atoms, 256 k-points): 6 s on 16 vCPUs (Intel Xeon).", "Our DFT code, HSE06 single point with band energies, 2 runs (2 atoms, 256 k-points, bands at 4 k-points): 12 to 18 s each on 16 vCPUs.", "Our DFT code, r²SCAN DFPT permittivity and Born charges with their ground state (2 atoms, 128 k-points): 12 s on 4 vCPUs (Intel Xeon 6975P-C).", "Our DFT code, r²SCAN DFPT Γ-point phonons with their ground state (2 atoms, 128 k-points): 15 s on 4 vCPUs (Intel Xeon Platinum 8488C).", "pydefect, finite-size charge corrections: 3 s on 4 vCPUs (AMD EPYC).", "Its runs, timed or not, include those on the perfect crystal, and any on an element, but not those behind its hull of competing phases."]}}